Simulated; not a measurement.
{"formula": "CrPd6Au3", "space_group": "P2_1/m", "property": "magnetic ground state among collinear orders", "method": {"name": "r²SCAN", "program": "dft", "known_error": "On metals of V to Ni other than oxides and halides in our tests, it told rightly whether a magnet has a net moment or is an antiferromagnet in 82 of 96, made strong magnets' net moments 14% too large on average, and gave moments to 13 of 22 that have no magnetic order. Its competing phases and elements may have used any of our builds. Put on one zero, their energies agreed within 0.13 meV per atom in nine of ten, but about one magnetic run in fifty ended in another state."}, "notes": ["The moments are spins alone, and a site's is that within a sphere whose radius is about 0.4 of its atom's shortest bond.", "A label such as Pd2 counts that element's sites, in the structure's order.", "The values with spin–orbit coupling rest on a further run, with no atom moved and the spins started along c. All the others leave it out.", "r²SCAN puts the magnetic metals Cr, Fe and Co too low in energy beside many of their compounds, so one that has been made can seem unstable, most of all where that element is among its competing phases.", "Plain r²SCAN's moments in the antiferromagnetic metals that we tested were about right where the measured ones are large, but 1 to 2 μB too high where those are about 2 μB or less. Plain r²SCAN also gives moments, small or large, to many metals that have no magnetic order."], "caution": "Some of these results are doubtful; see the notes after them.", "structure": {"cell": {"a": 7.425, "b": 4.635, "c": 9.772, "beta": 111.07}, "sites": [["Cr", "2e", 0.1171, 0.25, 0.077], ["Pd", "2e", 0.1089, 0.25, 0.5712], ["Pd", "2e", 0.3038, 0.25, 0.3659], ["Pd", "2e", 0.4977, 0.25, 0.1693], ["Pd", "2e", 0.5121, 0.25, 0.6737], ["Pd", "2e", 0.7206, 0.25, 0.9734], ["Pd", "2e", 0.9124, 0.25, 0.7816], ["Au", "2e", 0.3131, 0.25, 0.8717], ["Au", "2e", 0.7043, 0.25, 0.4737], ["Au", "2e", 0.9085, 0.25, 0.2714]], "relaxed_in": "r²SCAN", "starting_structure": "a calculated one from the Alexandria database"}, "values": {"magnetic_order": "antiferromagnetic", "kind_of_order_is_decided_in_this_method": true, "net_moment_μB_per_formula_unit": 0.0, "site_moments_μB": {"Cr": [3.3, -3.3], "Pd2": [0.07, -0.07], "Pd3": [0.07, -0.07], "Pd4": [0.04, -0.04]}, "with_spin_orbit": {"sizes_of_spin_moments_μB": {"Cr": 3.3}}, "without_it_on_the_same_k_points": {"sizes_of_spin_moments_μB": {"Cr": 3.3}}, "list_of_orders": [{"order": "the ground state's order (spins opposed in all of the Cr–Cr pairs at 3.04 Å, all at 6.78 Å, none at 7.42 Å and none at 8.33 Å)", "energy_meV_per_magnetic_atom": -57}, {"order": "spins opposed in all of the Cr–Cr pairs at 3.04 Å, none at 6.78 Å, all at 7.42 Å and none at 8.33 Å", "energy_meV_per_magnetic_atom": -56}, {"order": "spins opposed in all of the Cr–Cr pairs at 3.04 Å, all at 6.78 Å, none at 7.42 Å and all at 8.33 Å", "energy_meV_per_magnetic_atom": -50}, {"order": "spins opposed in half of the Cr–Cr pairs at 3.04 Å, half at 6.78 Å, none at 7.42 Å and half at 8.33 Å", "energy_meV_per_magnetic_atom": -42}, {"order": "parallel spins", "energy_meV_per_magnetic_atom": 0}]}, "ground_state": {"method": "r²SCAN", "program": "dft", "energy_above_hull_meV_per_atom": 37}, "notes_on_the_results": {"notes": ["By their coarse meshes of k-points, the list's energies can be several meV off.", "Spins are opposed in all of the Cr–Cr pairs at 2.96 Å. The spins form (001) layers 1.4 to 7.7 Å apart, two up and two down.", "This is the lowest state found from ten collinear starts. The list's distances and energies, per Cr, are from rougher runs with fewer k-points, on the structure relaxed from parallel spins. With the two compared states relaxed and with the full k-points, this state lies 74 meV per Cr below parallel spins. The list leaves out further states, from −41 up."]}}